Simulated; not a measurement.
{"formula": "Fe2Ga", "space_group": "P6_3/mmc", "property": "magnetic moments under pressure", "method": {"name": "r²SCAN, from cells of slightly less and more volume with the shape and atoms relaxed, at 0 K", "program": "dft", "known_error": "In our tests of r²SCAN on three strongly magnetic metals, the net moment's fall with pressure was within 12% of the measured one in two of them, but three times too small in YFe₂, and in 29 crystals whose d ln m/d ln V was 1 or more, another meta-GGA found no magnetic order in half, and typically differed by a factor of two in the rest."}, "notes": ["The remaining notes are on the crystal's structure and ground state.", "r²SCAN puts the magnetic metals Cr, Fe and Co too low in energy beside many of their compounds, so one that has been made can seem unstable, most of all where that element is among its competing phases.", "r²SCAN can give a metal moments that are too large, or that the real one lacks, and can choose the wrong order."], "caution": "Some of these results are doubtful; see the notes after them.", "values": {"log_moment_slope_with_log_volume": 0.74, "hydrostatic_bulk_modulus_GPa": 139}, "structure": {"cell": {"a": 4.191, "c": 4.968}, "sites": [["Fe", "2a", 0, 0, 0], ["Fe", "2c", "1/3", "2/3", 0.25], ["Ga", "2d", "1/3", "2/3", 0.75]], "relaxed_in": "r²SCAN", "starting_structure": "a calculated one from the Alexandria database"}, "ground_state": {"method": "r²SCAN", "program": "dft", "energy_above_hull_meV_per_atom": 92, "magnetic_order": "ferromagnetic", "kind_of_order_is_decided_in_this_method": false}, "notes_on_the_results": {"notes": ["With 2% less and more volume (steps of 0.02 in ln V), and the shape and atoms relaxed, in the same magnetic order, the pressure changes by +2.89 and −2.68 GPa, which is a bulk modulus of 139 GPa. Each 1% of volume changes a by 0.35% and c by 0.29%.", "The integral of the spin density's size, which is 1.94 μB per atom, changes by −1.51% when squeezed and by +1.43% when stretched, so d ln m/d ln V is 0.74. The net moment changes by −0.080 and +0.076 μB per formula unit.", "A small strain leads to a lower energy, so the structure may be unstable, and these results are for it with its symmetry kept.", "The remaining notes are on the crystal's structure and ground state.", "The search of magnetic orders also led to another form, with space group Cmcm and 12.66 Å³ per atom, which is 11 meV per atom lower.", "Another structure of this formula, one from Alexandria in space group Pnma, lies 66 meV per atom below the crystal.", "The magnetic order is undecided, since the lowest states are too close to rank with confidence."]}, "run_times": {"this_property": ["r²SCAN relaxation in a fixed cell, 7 runs (6 atoms, 1,440 k-points, spin-polarised, 1 step): 4 to 14 s each on 16 vCPUs, summing to 66 s."]}}